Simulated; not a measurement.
{"formula": "C9H10AgClN6O4", "space_group": "P-1", "property": "relaxed structure and formation energy", "method": {"name": "r²SCAN+rVV10", "program": "dft", "known_error": "On molecular and organic crystals with hydrogen in our tests, none with a Hubbard U, it put 14 formation energies 0.1 eV per atom below their measured enthalpies, and made volumes 5% too small, on average. Its competing phases and elements may have used any of our builds. Put on one zero, their energies agreed within 0.13 meV per atom in nine of ten, but about one magnetic run in fifty ended in another state."}, "notes": ["The hull is built from a list of measured and predicted phases of these elements, in the same method. Most of those were relaxed by a learned potential and then loosely by DFT, which in a few left the potential's cell as it was.", "In our tests the cohesive energies of 22 transition metals missed by 0.4 eV per atom on average, and a compound carries its elements' errors in proportion.", "The formation energy leaves out zero-point energy, which matters with so much hydrogen.", "The cohesive energy is relative to free atoms, and not to free molecules.", "An organic compound can lie far above the hull and still keep, since its bonds change only over high barriers.", "The groups are judged by their atoms' distances, and leave out bonds to metals.", "A label such as C1 counts that element's sites, in the structure's order.", "The formation energy is relative to fcc Ag, graphite, O₂ molecules, N₂ molecules, H₂ molecules and Cl₂ molecules.", "Our list of phases has no other structure of this formula, so none was compared.", "r²SCAN+rVV10 puts Cu's and Ag's filled d levels too high, so such a compound's gap is typically 0.6 to 1.1 eV too narrow, and can close."], "values": {"formation_energy_eV_per_atom": -0.013, "energy_above_hull_meV_per_atom": 532, "cohesive_energy_eV_per_atom": 4.44, "band_gap_eV": 2.3, "gap_is_direct": true, "least_direct_gap_eV": 2.3, "density_g_per_cm3": 2.0, "volume_Å3_per_atom": 10.98, "magnetic_order": "none", "covalent_groups_of_non_metals_per_formula_unit": {"C5H4N4": 1, "C2H3N": 2, "ClO4": 1}, "dimensions_of_bonding": 0, "is_polar": false, "nearest_neighbours_Å": {"C–H": 1.08, "C–N": 1.15, "O–Cl": 1.45, "Ag–N": 2.18}, "neighbours": {"Ag": "4 N at 2.18 to 2.45 Å and 1 Ag at 2.97 Å [AgN₄, with angles of 91 to 161°]", "C1": "1 H at 1.08 Å and 2 N at 1.32 and 1.35 Å (N–C–N 115°)", "C2 and C7": "1 N at 1.15 to 1.16 Å and 1 C at 1.44 Å (N–C–C 179°)", "C3 and C4": "3 H at 1.09 Å and 1 C at 1.44 Å", "C5": "3 N (2 at 1.33 and 1 at 1.37 Å)", "C6": "1 H at 1.08 Å and 2 C at 1.37 and 1.40 Å (C–C–C 120°)", "C8 and C9": "1 H at 1.08 Å, 1 N at 1.33 to 1.35 Å and 1 C at 1.37 to 1.40 Å (N–C–C 116 to 123°)", "O1, O2, O3 and O4": "1 Cl at 1.45 Å", "N1 and N6": "1 C at 1.15 to 1.16 Å and 1 Ag at 2.43 to 2.45 Å (C–N–Ag 133 to 152°)", "N2 and N4": "2 C at 1.33 to 1.35 Å (104 to 116° apart) and 1 Ag at 2.18 to 2.22 Å", "N3": "1 C at 1.32 Å and 1 N at 1.35 Å (C–N–N 102°)", "N5": "2 C at 1.35 and 1.37 Å and 1 N at 1.35 Å", "H1, H2, H3, H4, H5, H6, H7, H8, H9 and H10": "1 C at 1.08 to 1.09 Å", "Cl": "4 O at 1.45 Å"}, "lowest_mixture_of_other_formulas": [{"formula": "NH4HCO3", "space_group": "Pccn", "share_of_atoms": 0.323, "formation_energy_eV_per_atom": -0.965, "structure_is_from": "the Materials Project"}, {"formula": "C", "share_of_atoms": 0.226}, {"formula": "NH4Cl", "space_group": "P-43m", "share_of_atoms": 0.194, "formation_energy_eV_per_atom": -0.706, "structure_is_from": "the Materials Project"}, {"formula": "C3H3O3N3", "space_group": "C2/c", "share_of_atoms": 0.129, "formation_energy_eV_per_atom": -0.711, "structure_is_from": "the Materials Project"}, {"formula": "N2", "space_group": "P4_2/mnm", "share_of_atoms": 0.097, "formation_energy_eV_per_atom": -0.047, "structure_is_from": "the Materials Project"}, {"formula": "Ag", "share_of_atoms": 0.032}], "energy_above_that_mixture_meV_per_atom": 532}, "structure": {"cell": {"a": 6.202, "b": 10.625, "c": 11.341, "alpha": 111.82, "beta": 99.64, "gamma": 91.47}, "sites": [["Ag", "2i", 0.1673, 0.1101, 0.093], ["C", "2i", 0.0606, 0.6351, 0.942], ["C", "2i", 0.1472, 0.1369, 0.394], ["C", "2i", 0.2573, 0.1195, 0.5085], ["C", "2i", 0.2764, 0.5316, 0.6046], ["C", "2i", 0.275, 0.8156, 0.0389], ["C", "2i", 0.3058, 0.1517, 0.8374], ["C", "2i", 0.4105, 0.6364, 0.7157], ["C", "2i", 0.41, 0.2812, 0.8927], ["C", "2i", 0.42, 0.0423, 0.8463], ["O", "2i", 0.0195, 0.3503, 0.7293], ["O", "2i", 0.2316, 0.8321, 0.2927], ["O", "2i", 0.2282, 0.7642, 0.469], ["O", "2i", 0.36, 0.621, 0.2845], ["N", "2i", 0.0623, 0.1526, 0.3024], ["N", "2i", 0.071, 0.7713, 0.973], ["N", "2i", 0.2433, 0.5897, 0.9834], ["N", "2i", 0.3724, 0.9422, 0.0929], ["N", "2i", 0.3804, 0.7056, 0.0454], ["N", "2i", 0.484, 0.2786, 0.1954], ["H", "2i", 0.0849, 0.4329, 0.1125], ["H", "2i", 0.2045, 0.5772, 0.5372], ["H", "2i", 0.1362, 0.1347, 0.7881], ["H", "2i", 0.1485, 0.486, 0.6359], ["H", "2i", 0.1866, 0.0272, 0.5139], ["H", "2i", 0.2426, 0.2079, 0.5942], ["H", "2i", 0.339, 0.3733, 0.8931], ["H", "2i", 0.3781, 0.4521, 0.5591], ["H", "2i", 0.3405, 0.9392, 0.8024], ["H", "2i", 0.4306, 0.1099, 0.5039], ["Cl", "2i", 0.2009, 0.7165, 0.3291]], "relaxed_in": "r²SCAN+rVV10", "before_relaxation": {"source": "a measured one from the Crystallography Open Database", "space_group": "P-1", "cell": {"a": 6.325, "b": 10.755, "c": 11.548, "alpha": 110.09, "beta": 100.49, "gamma": 90.43}, "sites": [["Ag", "2i", 0.1686, 0.1098, 0.095], ["C", "2i", 0.067, 0.6383, 0.9388], ["C", "2i", 0.1353, 0.1246, 0.3893], ["C", "2i", 0.2483, 0.1143, 0.5072], ["C", "2i", 0.2606, 0.55, 0.6206], ["C", "2i", 0.2722, 0.8133, 0.0361], ["C", "2i", 0.3129, 0.1595, 0.8426], ["C", "2i", 0.4086, 0.6499, 0.7202], ["C", "2i", 0.4125, 0.2855, 0.8983], ["C", "2i", 0.4303, 0.0509, 0.8497], ["O", "2i", 0.0112, 0.3525, 0.73], ["O", "2i", 0.2341, 0.8212, 0.2892], ["O", "2i", 0.2367, 0.7517, 0.4599], ["O", "2i", 0.3596, 0.6136, 0.2795], ["N", "2i", 0.0472, 0.131, 0.2966], ["N", "2i", 0.0727, 0.7729, 0.9712], ["N", "2i", 0.2478, 0.5911, 0.9784], ["N", "2i", 0.3656, 0.9373, 0.0909], ["N", "2i", 0.3803, 0.7048, 0.041], ["N", "2i", 0.477, 0.2709, 0.202], ["H", "2i", 0.0583, 0.4178, 0.1091], ["H", "2i", 0.1658, 0.5927, 0.5709], ["H", "2i", 0.1667, 0.1459, 0.7999], ["H", "2i", 0.1734, 0.5035, 0.6574], ["H", "2i", 0.1997, 0.0306, 0.5136], ["H", "2i", 0.2172, 0.189, 0.5779], ["H", "2i", 0.3401, 0.3615, 0.8944], ["H", "2i", 0.3423, 0.4862, 0.5662], ["H", "2i", 0.3598, 0.9643, 0.8098], ["H", "2i", 0.4039, 0.1164, 0.5092], ["Cl", "2i", 0.2057, 0.7069, 0.3253]]}}, "measured": ["Measured at 123 K: a = 6.325 Å, b = 10.755 Å, c = 11.548 Å, α = 110.09°, β = 100.49° and γ = 90.43° (Caballero et al., Dalton transactions, 2011; COD 7017148). The relaxed volume is 5.9% smaller. In the measured cell, the relaxed fractional coordinates put every atom but H within 0.26 Å of its measured place, and every H within 0.48 Å. A measured place of H is often rough, above all where it was found with X-rays, which hardly see H and put it too near the atom that it is bonded to."], "notes_on_the_results": {"notes": ["DFT reaches this structure both by itself and after a learned potential has taken the relaxation's first steps. No distortion of lower symmetry was looked for, except any that an order of spins or orbitals brings, so the crystal may be unstable against one.", "Its volume ends 6% smaller than in the measured structure from which it began. The calculation leaves out thermal and zero-point expansion.", "The strongest bonds, judged by their lengths, form separate Ag₂C₁₈N₁₂H₂₀ and ClO₄ groups, and the shortest contact between those is O–H at 2.28 Å. Between atoms other than H it is C–O at 2.88 Å.", "No moments survive from a start with parallel spins.", "The band gap is direct, at the zone-boundary point k = (0.5, 0, 0). The valence bands are as high at a point near k = (0.38, 0.17, −0.33), to within 0.01 eV. Here k is in the reciprocal axes of the conventional cell."]}, "run_times": {"relaxation_and_ground_state": ["The learned potential PET-MAD, first guess at the structure, which DFT may not use (62 atoms): 42 s on 4 vCPUs (AMD EPYC).", "r²SCAN+rVV10 single point, 2 runs (62 atoms, 16 k-points, spin-polarised): 14 to 19 s each on 16 vCPUs (AMD EPYC).", "r²SCAN+rVV10 relaxation, 3 runs (62 atoms): from 17 s (60 k-points, 2 steps) to 46 s (12 k-points, 13 steps) on 16 vCPUs, summing to 1.7 min.", "r²SCAN+rVV10 single point with band energies, 2 runs (62 atoms, 16 k-points): 19 s (bands at 22 k-points) and 24 s (bands at 82 k-points) on 16 vCPUs (AMD EPYC).", "Together these used 50 vCPU-minutes."]}}